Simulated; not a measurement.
{"formula": "Cs3Ho3US8", "space_group": "R-3m", "property": "band gap", "method": {"name": "HSE06, without phonons or spin–orbit coupling", "program": "Our DFT code (and our DFT code for the ground state's spin–orbit coupling)", "known_error": "We have no test on such magnets, and in our tests on four magnetic dioxides of actinides HSE06 missed the measured gap by 0.3 eV on average."}, "notes": ["Whether the gap is direct is judged in the zone of the magnetic cell, which is twice as large as the crystal's primitive cell and folds its bands.", "Real 4f levels can lie within the gap, and absorb light below it.", "Spin–orbit coupling, which is left out, splits a partly filled f shell, and may change this gap markedly.", "The remaining notes are on the crystal's structure and ground state.", "Ho is calculated as trivalent, with its 4f electrons held in the core, so their moment and levels are left out. Its PAW file is pslibrary's, regenerated with an added f projector that was set by agreement with VASP.", "A partly filled 5f shell has several states in r²SCAN, and a calculation can end in one that is up to 0.1 eV per atom above the lowest, with another gap and another ranking of the magnetic orders.", "The ground state's moments on uranium are the spins alone, without the orbital moments that spin–orbit coupling brings. The real moments on uranium, and their order, may be quite different, or they may vanish.", "r²SCAN puts the filled 5f levels of uranium too high and the empty ones too low, so the real gap may be much wider than r²SCAN's.", "r²SCAN+rVV10 can choose the wrong magnetic order, or give one to a crystal that really has none."], "values": {"band_gap_eV": 2.62, "gap_type": "direct", "least_direct_gap_eV": 2.62, "band_gap_with_spin_orbit_eV": null}, "structure": {"cell": {"a": 8.003, "c": 24.397}, "sites": [["Cs", "9d", 0.5, 0, 0.5], ["Ho", "9e", 0.5, 0, 0], ["U", "3a", 0, 0, 0], ["S", "6c", 0, 0, 0.2736], ["S", "18h", 0.1658, 0.8342, 0.06]], "relaxed_in": "r²SCAN+rVV10", "starting_structure": "a calculated one from the Alexandria database"}, "ground_state": {"method": "r²SCAN+rVV10", "program": "Our DFT code, and our DFT code for spin–orbit coupling", "energy_above_hull_meV_per_atom": 0, "band_gap_eV": 0.81, "band_gap_with_spin_orbit_eV": 0.78, "magnetic_order_without_4f_moments": "antiferromagnetic"}, "notes_on_the_results": {"notes": ["HSE06 with spin–orbit coupling isn't set up here for magnets. The change that the coupling makes in r²SCAN+rVV10 would leave a gap of 2.59 eV, but what it does to this partly filled shell there needn't hold in HSE06.", "The remaining notes are on the crystal's structure and ground state.", "The earlier builds can't add it with PAW files that hold 4f electrons in the core. The runs started from the ground state's moments, but not from its filling of the f orbitals, and may have ended in another. The two runs' gaps are 0.85 eV with the coupling and 0.88 eV without it, and the gap that is given adds that change to the ground state's own. The run with the coupling was started afresh, and also from the state without it. They ended up to 4.2 meV per atom apart, and the lowest is given, though there may be lower states. That one has probably filled other f orbitals than the run without the coupling, so its changes include that. The spins' common axis was held where it started, and another may be lower in energy."]}, "run_times": {"this_property": ["Our DFT code, HSE06 single point with band energies, with its SCF unconverged, 2 runs (30 atoms, 8 k-points, bands at 5 k-points, spin-polarised): 2.9 to 3.8 min each on 32 vCPUs (Intel Xeon).", "Our DFT code, PBEsol+U single point, 2 runs (30 atoms, 4 k-points, spin-polarised): 40 s to 21 min each on 4 vCPUs (Intel Xeon).", "Our DFT code, PBEsol+U search for the lowest filling of the orbitals (30 atoms, 4 k-points, spin-polarised, light settings): 15 min on 4 vCPUs (Intel Xeon).", "Our DFT code, HSE06 single point with band energies (30 atoms, 8 k-points, bands at 5 k-points, spin-polarised): 29 min on 32 vCPUs (Intel Xeon).", "Together these used 21 vCPU-hours."]}}